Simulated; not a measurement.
{"formula": "LaNiSi2", "space_group": "Cmmm", "property": "Bader charges", "method": {"name": "r²SCAN, with Bader's analysis of the density", "program": "our DFT code", "known_error": "In our tests on over 100 crystals, our DFT code's and VASP's mean charges of an element differed by 0.01 e in the median, and by about 0.3 e at most, in perchlorates, where our DFT code's match a calculation with all the electrons."}, "notes": ["Sites are numbered by element in the order of the structure's list, and are given only where an element's atoms differ by 0.05 e or more.", "A Bader charge is not an oxidation state: in a salt it's usually smaller, and in an alloy it also counts how the atoms share the space.", "Our own script averages the atoms' charges, and gives any maximum of the density on a bond between two like atoms of a non-metal or metalloid to those atoms.", "Electrons between the atoms, as in an electride, count as an atom's unless the density has a maximum there."], "values": {"mean_charges_e": {"La": 1.46, "Ni": -0.53, "Si": -0.47}, "charges_of_unlike_sites_e": {"Si1": -0.29, "Si2": -0.12, "Si3": -0.72}, "mean_basin_volumes_Å3": {"La": 20.7, "Ni": 13.9, "Si": 18.9}}, "structure": {"cell": {"a": 4.058, "b": 16.837, "c": 4.238}, "sites": [["La", "4i", 0, 0.3549, 0], ["Ni", "4j", 0, 0.0717, 0.5], ["Si", "2a", 0, 0, 0], ["Si", "2c", 0.5, 0, 0.5], ["Si", "4j", 0, 0.2101, 0.5]], "relaxed_in": "r²SCAN", "starting_structure": "a calculated one from the Alexandria database"}, "ground_state": {"method": "r²SCAN", "program": "our DFT code", "energy_above_hull_meV_per_atom": 69, "magnetic_order": "none"}, "notes_on_the_results": {"notes": ["The remaining notes are on the crystal's structure and ground state.", "The crystal lies 69 meV per atom above another structure of this formula, one from the Materials Project in space group Cmcm."]}, "run_times": {"this_property": ["Our DFT code, r²SCAN single point with Bader charges (8 atoms, 576 k-points): 65 s on 4 vCPUs (Intel Xeon)."]}}